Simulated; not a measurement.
{"step": "Al(CH3)ClI* → Al(CH3)I* + Cl*", "face": "θ-CuAl₂(001)", "about": "Part of a network of reactions for the thermal atomic layer deposition of CuAl2 on itself. The slab was cut from the crystal at rev-vdW-DF2's lattice (a = 6.044, c = 4.870 Å), and is 7.1 Å thick, with its lowest 55% of atoms held and Al outermost. In rev-vdW-DF2 it had the lowest surface energy of 29 endings of 9 low-index faces that aren't polar, each in its smallest cell, at chemical potentials midway between those of the film's equilibria with its two neighbouring solids. In rev-vdW-DF2's tests of this slab with Cl, CO and an adatom, a finer k-mesh than the energies' moved an energy of adsorption by up to 0.07 eV (5.8%), a wider cell (where the site was the same) by 0.02 eV (1.8%), and more held layers by 0.10 eV (8.0%), where the percentages are of those energies' mean size. The film is taken to be this form of the crystal, though it may grow in another, or be amorphous.", "method": "Plane-wave PAW DFT in our DFT code. rev-vdW-DF2 made the structures and vibrations, from starts that learned potentials proposed, and r²SCAN+rVV10, optB88-vdW and RPBE are single points on those structures. optB88-vdW is close kin to rev-vdW-DF2, so their agreement shows little, and RPBE has no dispersion, so it binds large fragments too weakly. A star marks what is adsorbed. Each fragment is alone in its cell on a clean face, where a film that grows is crowded and rough. Energies are electronic, with no zero-point energy unless they say so. The slab is Al64Cu24, with its lowest 48 atoms held, in a cell of 1.46 nm² by 25 Å, with a dipole correction. Its k-mesh is 3×3 for structures and 3×3 for energies, which are extrapolated from a Gaussian smearing of 0.2 eV. Each energy had a search for lower electronic states. rev-vdW-DF2's also tested for a magnet, and the other methods have spin only where it found one. Wavenumbers are with the slab held still, so by the reduced mass the stretch of a bond to one of its atoms is too low, by up to about half where that atom is much the lighter. Reactants and products are each at their lowest found, and apart, from runs that aren't among those timed here. Free molecules and solids were relaxed in rev-vdW-DF2 too, in cells and meshes of their own, and each method has one cutoff for them and the slab. Atoms count as bonded within 1.22 times the sum of their covalent radii plus 0.1 Å, and hollows of different stacking aren't told apart.", "search": "The learned potential PET-MAD began 18 scans and 40 guesses with the bonds half made, and refined the lowest, which it also tried at 24 other places. Another learned potential climbed from 32 copies of the lowest tops. DFT tried 4 of the lowest paths, and a lower one may exist. Moves between sites and conformers are taken to be faster than the step. One calculator jumped between all these structures, which is the likely cause of any warning on its trajectory's energy.", "known_errors": ["Against 15 barriers of small molecules on Ru, Rh, Ir and NiAl, derived from measurements (three are those of functionals that match molecular beams, one of them RPBE), the mean absolute error was 0.41 eV (46% of the mean size) in rev-vdW-DF2, 0.50 (55%) in r²SCAN+rVV10, 0.35 (39%) in optB88-vdW and 0.16 (18%) in RPBE. On average rev-vdW-DF2 put the 7 from the gas 0.56 eV (77%) too low, the 5 splittings on the surface 0.29 eV (31%) too low and the 3 recombinations 0.28 eV (22%) too high. In rev-vdW-DF2, 29 differences between them of over 0.2 eV (0.87 on average) were 58% off, and 86% had the right sign. So rev-vdW-DF2 missed our pass mark (0.2 eV and 25%, with differences under 50% off and 85% right in sign). RPBE met it. Trends between faces are barely tested. No measured case had a halogen, a precursor or a large ligand, or was on Mo or a silicide.", "In all 26 whole reactions that were checked against tabulated enthalpies (of metal halides, carbonyls and RuO₄), all four methods put the way from the gaseous precursor to the film too far uphill, by a mean 1.6 to 1.9 eV a molecule (47% to 57% of the mean size). Their spread doesn't show this error, and how it's shared among the steps is unknown.", "A random 162 steps were searched again on PET-MAD alone, about three times as hard and from another seed. In rev-vdW-DF2 its top was over 0.1 eV lower (about 14% of a typical barrier) in 24, and that much higher in 11. Only 10 of the lower ones were converged saddles that lead to the products, and those were at most 0.5 eV lower.", "As a test of the program alone, VASP made r²SCAN+rVV10 single points on the same structures for 1099 steps of smaller fragments without spin. Its barriers differed from our DFT code's by a mean 0.004 eV (0.6% of their mean size), and by at most 0.03."], "outcome": "The top is a saddle that was converged on DFT's forces, with a negative curvature along its mode. DFT relaxations from its two sides gave the structures before and after it. Those could stop at 0.05 eV/Å, so either may be a shelf and no true minimum.", "top_above_the_reactants_eV": {"rev-vdW-DF2": 0.35, "r²SCAN+rVV10": 0.41, "optB88-vdW": 0.36, "RPBE": 0.34, "range": "0.07 eV, 19% of their mean size (0.06 eV without RPBE)"}, "top_above_the_free_molecule_eV": {"rev-vdW-DF2": -1.46, "r²SCAN+rVV10": -1.39, "optB88-vdW": -1.55, "RPBE": -0.71, "range": "0.84 eV, 66% of their mean size (0.16 eV without RPBE)", "signs": "agree"}, "reaction_energy_eV": {"rev-vdW-DF2": 0.13, "r²SCAN+rVV10": 0.13, "optB88-vdW": 0.09, "RPBE": 0.05, "range": "0.08 eV, of values near zero (0.04 eV without RPBE)", "signs": "agree"}, "rates": {"about": "By transition-state theory, at kT/h over the highest in free energy of the top and the two sides, with no tunnelling, diffusion or count of equivalent paths. Where two fragments meet, a constant is per site, and is to be multiplied by both coverages. The adsorbate's atoms vibrate harmonically on a rigid slab, with imaginary modes and those under 50 cm⁻¹ raised to that, which understates the entropy of what is loosely bound.", "°C": [200, 300, 400], "forward": {"rev-vdW-DF2_zero_point_change_to_the_top_eV": -0.02, "rev-vdW-DF2_prefactor_over_the_top_at_300_°C_per_s": "8.9e+12", "log10_rate_constant_per_s": {"rev-vdW-DF2": [9.4, 10.1, 10.5], "r²SCAN+rVV10": [8.8, 9.6, 10.1], "optB88-vdW": [9.3, 10.0, 10.5], "RPBE": [9.5, 10.2, 10.6], "range": [0.7, 0.6, 0.5], "range_without_RPBE": [0.6, 0.5, 0.4]}}, "backward": {"rev-vdW-DF2_zero_point_change_to_the_top_eV": -0.01, "rev-vdW-DF2_prefactor_over_the_top_at_300_°C_per_s": "2.7e+12", "log10_rate_constant_per_s": {"rev-vdW-DF2": [10.1, 10.6, 10.8], "r²SCAN+rVV10": [9.6, 10.1, 10.5], "optB88-vdW": [9.6, 10.1, 10.5], "RPBE": [9.5, 10.0, 10.4], "range": [0.6, 0.6, 0.4], "range_without_RPBE": [0.5, 0.5, 0.3]}}, "from_the_gas": {"about": "Of an ideal gas that is trapped at every collision, and then either leaves or takes this step, on 15 sites a nm².", "collisions_per_site_and_s_at_10_Pa": [5600.0, 5100.0, 4700.0], "log10_chance_per_collision": {"rev-vdW-DF2": [0.0, 0.0, 0.0], "r²SCAN+rVV10": [0.0, 0.0, 0.0], "optB88-vdW": [0.0, 0.0, 0.0], "RPBE": [0.0, 0.0, -0.1], "range": [0.0, 0.0, 0.1], "range_without_RPBE": [0.0, 0.0, 0.0]}}}, "in_rev-vdW-DF2": {"apart": {"Al(CH3)ClI*": "Al to 1 Al; Cl to 1 Al; I to 1 Al", "Al(CH3)I*": "Al to 2 Al; I to 1 Al", "Cl*": "Cl to 1 Al"}, "along_the_path": {"before": {"eV_against_the_top_on_the_structures_mesh": -0.33, "parting_Al1–Cl6_Å": 2.35, "bonded": "Al to 1 Al; Cl to 1 Al; I to 1 Al"}, "top": {"eV_against_the_top_on_the_structures_mesh": 0.0, "parting_Al1–Cl6_Å": 3.24, "bonded": "Al to 1 Al; Cl to 1 Al; I to 1 Al"}, "after": {"eV_against_the_top_on_the_structures_mesh": -0.1, "parting_Al1–Cl6_Å": 4.14, "bonded": "Al to 3 Al; Cl to 1 Al; I to 1 Al"}}, "at_the_top": {"bonds_to_the_slab_Å": {"Al1–Al(s)": [2.55], "Cl6–Al(s)": [2.23], "I7–Al(s)": [2.83]}, "own_bonds_Å": {"Al1–C2": 1.96, "C2–H3": 1.1, "C2–H4": 1.1, "C2–H5": 1.1, "Al1–I7": 2.7}, "bader_charge_e": -1.28, "bader_charges_e": {"Al1": 0.99, "C2": -0.72, "H3": 0.01, "H4": 0.0, "H5": 0.01, "Cl6": -0.84, "I7": -0.74}, "work_function_eV": {"clean": 4.06, "with_it": 4.36}, "largest_move_of_a_slab_atom_Å": 0.46, "wavenumbers_cm-1": "77i 28 38 63 73 75 82 95 102 168 252 261 605 616 651 1162 1393 1393 2928 3007 3018", "structure_Å": "Al1 0.00 0.00 2.44; C2 -0.85 0.64 4.09; H3 -0.92 -0.18 4.82; H4 -1.87 1.00 3.89; H5 -0.28 1.46 4.55; Cl6 -0.08 -3.23 2.56; I7 2.64 -0.27 2.94; Al(s) -0.80 -0.74 0.14; Al(s) 0.16 -3.71 0.39; Al(s) 2.26 0.18 0.17"}}, "notes": ["No barrier was sought between the gas and its adsorbed state."], "run_times": ["a search for a fragment's poses with the learned potential PET-MAD (95 atoms): 485 s on 16 vCPUs (AMD EPYC).", "a search for a step's saddles with the learned potential PET-MAD (95 atoms): 1,129 s on 16 vCPUs (AMD EPYC).", "rev-vdW-DF2 search for a saddle and its ends in our DFT code, with the learned potential PET-MAD choosing the steps, 2 runs (95 atoms): 875 to 1,650 s each on 16 vCPUs (AMD EPYC).", "rev-vdW-DF2 relaxation of a slab in our DFT code (88 atoms): 45 s on 16 vCPUs (AMD EPYC).", "rev-vdW-DF2 single point on a slab in our DFT code, with a search for lower electronic states, 3 runs (88 to 95 atoms): 29 to 394 s each on 16 vCPUs (AMD EPYC, Intel Xeon).", "r²SCAN+rVV10 single point on a slab in our DFT code, with a search for lower electronic states, 2 runs (88 to 95 atoms): 112 to 186 s each on 16 vCPUs (AMD EPYC).", "optB88-vdW single point on a slab in our DFT code, with a search for lower electronic states, 2 runs (88 to 95 atoms): 32 to 87 s each on 16 vCPUs (AMD EPYC).", "RPBE single point on a slab in our DFT code, with a search for lower electronic states, 2 runs (88 to 95 atoms): 34 to 54 s each on 16 vCPUs (AMD EPYC).", "searches for saddles and their ends with a learned potential, and not DFT (95 atoms): 9 s on one shared H100.", "rev-vdW-DF2 force constants of an adsorbate by finite differences in our DFT code, 2 runs (95 atoms): 587 to 1,010 s each on 16 vCPUs (AMD EPYC)."]}